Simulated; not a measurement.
{"formula": "KNaBr2", "space_group": "R-3m", "property": "effective masses", "method": {"name": "r²SCAN+rVV10 without spin–orbit coupling or phonons, as the bare bands' conductivity masses, averaged over each edge's carriers at 300 K", "program": "The DFT code and BoltzTraP2 26.3.1", "known_error": "We have no test on bands as narrow as its holes', whose masses depend strongly on the functional, and whose real carriers often hop as small polarons, while in our tests the electrons' masses of 12 semiconductors were 8% off HSE06's."}, "notes": ["A carrier's mass is the harmonic mean over directions.", "The distance to the next band is the least at one k-point, among the states within 0.1 eV of the edge.", "The remaining notes are on the crystal's structure and ground state.", "The gap of a halide in r²SCAN+rVV10 is typically 25 to 35% too narrow, by our tests."], "values": {"electron_mass_mₑ": 0.36, "electron_density_of_states_mass_mₑ": 0.36, "effective_density_of_conduction_states_at_300_K_per_cm3": 5.3e+18, "conduction_bottom_at": "Γ", "distance_to_the_next_conduction_band_eV": 1.84, "hole_mass_mₑ": 3.1, "hole_masses_by_direction_mₑ": {"in the ab plane": 3.2, "along c": 3.1}, "hole_density_of_states_mass_mₑ": 5.2, "effective_density_of_valence_states_at_300_K_per_cm3": 3e+20, "valence_top_at": "Γ", "distance_to_the_next_valence_band_eV": 0.0}, "structure": {"cell": {"a": 4.373, "c": 21.778}, "sites": [["K", "3a", 0, 0, 0], ["Na", "3b", 0, 0, 0.5], ["Br", "6c", 0, 0, 0.2411]], "relaxed_in": "r²SCAN+rVV10", "starting_structure": "a calculated one from the Alexandria database"}, "ground_state": {"method": "r²SCAN+rVV10", "program": "dft", "energy_above_hull_meV_per_atom": 13, "magnetic_order": "none"}, "run_times": {"this_property": ["r²SCAN+rVV10 single point with band energies, 6 runs (4 atoms, 108 k-points): from 6 s (bands at 102 k-points) to 11 s (bands at 320 k-points) on 4 vCPUs (Intel Xeon), summing to 49 s.", "BoltzTraP2, band interpolation and Boltzmann transport (4 atoms, 6 bands, 356 irreducible k-points): 25 s on 4 vCPUs (AMD EPYC).", "Together these used 4.9 vCPU-minutes."]}}